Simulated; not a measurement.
{"formula": "Bi3Ir3O11", "space_group": "Pn-3", "property": "electric field gradients and quadrupole couplings", "method": {"name": "r²SCAN", "program": "dft", "known_error": "These runs use the DFT code's usual PAW data, as the ground state did."}, "notes": ["Spin–orbit coupling is left out, which can move the gradients at and beside Bi and Ir. In our tests it moved some heavy elements' by next to nothing, and Bi's in Bi₂Se₃ by over half.", "The gradients are those of the magnetic state, whose order, uneven filling of the orbitals or slight distortion can give a site a gradient or an asymmetry that the structure's symmetry forbids. Where it makes a site's atoms differ, the largest is given. An NQR line leaves out the hyperfine field of that order, which would split it.", "The gradient at Ir depends on how its open d shell is filled, which spin–orbit coupling, left out here, can change. In our tests on four salts of Fe with nearly degenerate d orbitals, the splittings were mostly 1.6 to 3 times too large.", "The remaining notes are on the crystal's structure and ground state.", "Without a U, r²SCAN can turn an insulating oxide or halide with moments into a metal.", "r²SCAN can give a metal moments that are too large, or that the real one lacks, and can choose the wrong order."], "caution": "Some of these results are doubtful; see the notes after them.", "values": {"sites": {"Bi1": {"Vzz_1e21_V_per_m2": 8.64, "asymmetry": 0.0, "Vzz_axis": "along ⟨111⟩ (towards a neighbouring O)", "isotope": "209Bi", "quadrupole_coupling_size_MHz": 88.1, "highest_NQR_line_MHz": 14.7}, "Bi2": {"Vzz_1e21_V_per_m2": -49.3, "asymmetry": 0.0, "Vzz_axis": "along ⟨111⟩", "isotope": "209Bi", "quadrupole_coupling_size_MHz": 503, "highest_NQR_line_MHz": 83.8}, "Ir": {"Vzz_1e21_V_per_m2": 16.2, "asymmetry": 0.84, "isotope": "191Ir", "quadrupole_coupling_size_MHz": 320, "highest_NQR_line_MHz": 178}, "O1": {"Vzz_1e21_V_per_m2": -2.16, "asymmetry": 0.0, "isotope": "17O", "quadrupole_coupling_size_MHz": 1.33, "highest_NQR_line_MHz": 0.4}, "O2": {"Vzz_1e21_V_per_m2": 5.19, "asymmetry": 0.87, "isotope": "17O", "quadrupole_coupling_size_MHz": 3.21, "highest_NQR_line_MHz": 0.868}, "O3": {"Vzz_1e21_V_per_m2": 5.88, "asymmetry": 0.43, "isotope": "17O", "quadrupole_coupling_size_MHz": 3.64, "highest_NQR_line_MHz": 1.06}}}, "structure": {"origin_choice": 2, "cell": {"a": 9.401}, "sites": [["Bi", "4b", 0, 0, 0], ["Bi", "8e", 0.3825, 0.3825, 0.3825], ["Ir", "12g", 0.0918, 0.75, 0.25], ["O", "8e", 0.1477, 0.1477, 0.1477], ["O", "12f", 0.6099, 0.25, 0.25], ["O", "24h", 0.0406, 0.084, 0.7561]], "relaxed_in": "r²SCAN", "starting_structure": "a calculated one from the Materials Project"}, "ground_state": {"method": "r²SCAN", "program": "dft", "energy_above_hull_meV_per_atom": 0, "magnetic_order": "antiferromagnetic"}, "notes_on_the_results": {"notes": ["The gradients are for atoms at rest. Vzz is the tensor's principal value of largest size. A coupling is the size of eQVzz/h, for the isotope's tabulated quadrupole moment Q (Stone, IAEA, INDC(NDS)-0833, 2021, and for Bi arXiv:2503.19488). A site's number counts its element's sites in the structure's order.", "By Löwdin's projections in the DFT code, Bi1's p orbital along the axis of Vzz holds 0.51 electrons, and the two across it 0.53 each on average; Bi2's p orbital along the axis of Vzz holds 0.64 electrons, and the two across it 0.50 each on average. These counts move charge from anions to cations, so they compare only between sites with like neighbours, and to about 0.03 electron. In our tests an imbalance of under 0.2 electron followed the gradient poorly.", "The gradient at Ir is less sure than the known error says.", "At Ir, O1, O2 and O3, a coarser mesh of k-points may change the gradient by up to a quarter, or by 0.04 × 10²¹ V/m² where it is small.", "Where the asymmetry is near 1, Vzz's sign and axis say little."]}, "run_times": {"this_property": ["r²SCAN single point with electric field gradients (68 atoms, 128 k-points, spin-polarised): 4.2 min on 16 vCPUs (Intel Xeon).", "r²SCAN single point with electric field gradients on a coarser k-mesh as a check (68 atoms, 5×5×5 k-mesh, spin-polarised): 2.5 min on 16 vCPUs (Intel Xeon).", "r²SCAN single point (68 atoms, 108 k-points, spin-polarised): 7.3 min on 16 vCPUs (Intel Xeon).", "Together these used 3.7 vCPU-hours."]}}